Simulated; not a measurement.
{"reaction": "GeH3I → GeH2I + H", "what": "Loss of H from iodogermane as a radical, in the gas", "about": "Each species is calculated as one uncharged molecule in vacuum, in its lowest form found, whatever its form in a real solid, liquid or vapour. Molecules are chosen to fill series, and some have never been made.", "series": ["Loss of H from MH3I as a radical, in the gas", "Loss of X from GeIX3 as a radical, in the gas", "Loss of H from GeH3Z as a radical, in the gas", "Loss of H from GeHₙI₄₋ₙ as a radical, in the gas"], "method": {"program": "Our DFT code, in Gaussian basis sets, with all electrons and scalar relativity (X2C).", "structures": "Shapes, conformers and spins were searched with the learned potential OrbMol-v2. The lowest few of each spin were then relaxed in PBE0-D3(BJ), which also gave the harmonic vibrations. That used x2c-TZVPPall on C and H, and the energies' basis on other atoms.", "energies": "Single points on those structures, each with a search for lower electronic states, in x2c-TZVPPall (quadruple zeta from K on) with added diffuse functions, and with no counterpoise correction. Open shells are unrestricted, and so is a singlet where that lowers it. Each species has the spin that is lowest in ωB97M-V, which is the main method. ωB97M(2) is a double hybrid.", "CCSD(T)": "On restricted Hartree–Fock orbitals, in x2c-TZVPPall, plus MP2's change on going to x2c-QZVPPall with added diffuse functions. Hf to Hg instead have cc-pwCVTZ-PP and cc-pwCVQZ-PP, with core potentials. The valence is correlated, with any shells just under it, and the rest is frozen. It isn't extrapolated to a complete basis.", "ωB97M-V in PySCF": "A repeat in a second code, PySCF, on the same structures, in def2-TZVPPD, which has core potentials beyond Kr and otherwise no relativity.", "thermal_terms": "An ideal gas at 1 bar, of rigid rotors with PBE0-D3(BJ)'s unscaled harmonic vibrations. The entropy of modes under about 100 cm⁻¹ is damped by Grimme's formula. Only one conformer counts, so entropies and free energies of floppy molecules are rough. All the methods share these terms, and the spin–orbit shift.", "charges_and_bond_orders": "Intrinsic charges and spin populations come from our DFT code's own form of intrinsic atomic orbitals, and bond orders are Wiberg–Mayer indices in similar orbitals.", "spin_orbit_coupling": "Its shift is that of self-consistent two-component PBE0, in a triple-zeta basis with spin–orbit core potentials on heavy atoms. A light degenerate radical has its first-order lowering instead, and a free F, Cl or Br atom has its hydride's shift plus that lowering (an atom's from our DFT code's built-in PBE atom)."}, "check_against_measurements": "On 36 measured main-group bond enthalpies (nearly all to H, halogens or alkyls, and none of them to Ga or In), ωB97M-V is off by a mean of 10 kJ/mol (3.1%), and passes the marks that were set beforehand. Its changes between like molecules are 18% off, and 40 of the 40 clear ones have the right sign. The other methods' mean errors are PBE0-D3(BJ) 4.7% on 39, r²SCAN-D4 5.4% on 39, ωB97M(2) 3.3%, CCSD(T) 3.3% on 38. Cases that the two ωB97M functionals were probably fitted to don't count for those.", "check_of_the_search": "Of 139 random reactions that were searched again, with 2.5 times the effort and other random starts, 0 of 263 species and 2 of 32 saddles came out over 4 kJ/mol lower. The largest fall in a barrier was 41 kJ/mol (13%). The reaction enthalpies moved by a mean of 0.1 kJ/mol (0.04%). That leaves out 1 whose repeat hadn't ended.", "products_less_reactants": {"enthalpy_at_298_K_kJ_per_mol": {"ωB97M-V": 336.4, "PBE0-D3(BJ)": 325.6, "r²SCAN-D4": 326.1, "ωB97M(2)": 343.0, "CCSD(T)": 343.6, "ωB97M-V in PySCF": 340.6}, "agreement": "The 6 values agree on its sign. They span 18 kJ/mol, or 5% of ωB97M-V's.", "its_parts_kJ_per_mol": {"ωB97M-V electronic energy": 355.6, "spin–orbit shift": -0.6, "PBE0-D3(BJ) zero-point energy": -24.4, "heating to 298 K": 5.8}, "PBE0-D3(BJ)_entropy_at_298_K_J_per_mol_K": 126, "ωB97M-V_Gibbs_energy_at_1_bar_kJ_per_mol": {"298 K": 299, "500 K": 273, "700 K": 246}, "D3(BJ)_dispersion's_part_of_PBE0's_value_kJ_per_mol": 1.3}, "the_broken_bond_in_PBE0-D3(BJ)": {"ligand": "H", "distances_Å": {"Ge–H": 1.523}, "bond_order": 0.95, "relaxed_force_constant_N_per_m": 275, "ligand's_intrinsic_charge_e": -0.07, "ligand's_Bader_charge_e": -0.32, "electronic_energy_to_part_the_unrelaxed_fragments_kJ_per_mol": 344, "their_relaxation_afterwards_kJ_per_mol": {"the rest": 0, "the ligand": 0}}, "ceilings_on_the_rate": {"method": "A rough ceiling, as no path was searched: the equilibrium constant, times the rate at which the two products would rejoin if every collision of hard spheres 5 Å across did so, and at most kT/h. A barrier to rejoining, a change of spin or the need to line up makes the real rate lower, perhaps by powers of ten. It's the forward rate alone, in the high-pressure limit, so a small molecule at a reactor's pressure can be far slower, and a surface far faster. The rates aren't checked against measurements, and an error of 10 kJ/mol changes one 8-fold at 300 °C. The methods share their entropies, whose error can be tenfold too, and isn't in the spread.", "200 °C": {"log10_of_the_rate_per_s": {"ωB97M-V": -19.9, "PBE0-D3(BJ)": -18.7, "r²SCAN-D4": -18.8, "ωB97M(2)": -20.6, "CCSD(T)": -20.7}, "spread_across_methods_in_powers_of_ten": 2.0, "in_ωB97M-V": {"set_by": "the products' parting", "ΔH_kJ_per_mol": 339, "log10_of_the_prefactor_of_exp(−ΔH/RT)_per_s": 17.5}}, "300 °C": {"log10_of_the_rate_per_s": {"ωB97M-V": -13.4, "PBE0-D3(BJ)": -12.4, "r²SCAN-D4": -12.5, "ωB97M(2)": -14.0, "CCSD(T)": -14.1}, "spread_across_methods_in_powers_of_ten": 1.6, "in_ωB97M-V": {"set_by": "the products' parting", "ΔH_kJ_per_mol": 340, "log10_of_the_prefactor_of_exp(−ΔH/RT)_per_s": 17.5}}, "400 °C": {"log10_of_the_rate_per_s": {"ωB97M-V": -8.8, "PBE0-D3(BJ)": -8.0, "r²SCAN-D4": -8.0, "ωB97M(2)": -9.4, "CCSD(T)": -9.4}, "spread_across_methods_in_powers_of_ten": 1.4, "in_ωB97M-V": {"set_by": "the products' parting", "ΔH_kJ_per_mol": 340, "log10_of_the_prefactor_of_exp(−ΔH/RT)_per_s": 17.6}}}, "species": [{"species": "GeH3I", "name": "iodogermane", "formula": "H3GeI", "spin": "singlet", "starts_relaxed": {"by the learned potential": 16, "by DFT, until clearly higher": 3}, "in_PBE0-D3(BJ)": {"bonds_to_the_centre": [{"ligand": "H", "count": 3, "distances_Å": {"Ge–H": 1.522}, "bond_order": 0.95, "relaxed_force_constant_N_per_m": 275, "ligand's_intrinsic_charge_e": -0.07}, {"ligand": "I", "count": 1, "distances_Å": {"Ge–I": 2.515}, "bond_order": 0.99, "relaxed_force_constant_N_per_m": 171, "ligand's_intrinsic_charge_e": -0.19}], "angles_degrees": {"H–Ge–H": [111, 112], "H–Ge–I": [107]}, "centre's_charge_e": {"intrinsic": 0.39, "Bader": 1.33}, "dipole_moment_D": 1.73, "highest_filled_level_eV": -7.57, "orbital_gap_eV": 6.3, "zero_point_energy_kJ_per_mol": 62.4, "entropy_at_298_K_J_per_mol_K": 284, "strongest_harmonic_infrared_bands_[cm⁻¹,km/mol]": [[250, 17], [814, 261], [875, 70], [2165, 61], [2181, 157]], "atoms_Å": "Ge 0.000 0.000 0.000; H -1.447 -0.473 0.034; H 0.457 0.496 1.365; H 0.219 1.053 -1.078; I 1.423 -1.987 -0.594"}}, {"species": "GeH2I", "name": "dihydridoiodogermanium", "formula": "H2GeI", "spin": "doublet", "⟨S²⟩_in_ωB97M-V": 0.753, "starts_relaxed": {"by the learned potential": 16, "by DFT, until clearly higher": 3}, "in_PBE0-D3(BJ)": {"bonds_to_the_centre": [{"ligand": "H", "count": 2, "distances_Å": {"Ge–H": 1.54}, "bond_order": 0.95, "relaxed_force_constant_N_per_m": 250, "ligand's_intrinsic_charge_e": -0.06}, {"ligand": "I", "count": 1, "distances_Å": {"Ge–I": 2.51}, "bond_order": 1.12, "relaxed_force_constant_N_per_m": 169, "ligand's_intrinsic_charge_e": -0.13}], "angles_degrees": {"H–Ge–H": [111], "H–Ge–I": [108]}, "centre's_charge_e": {"intrinsic": 0.25, "Bader": 0.95}, "centre's_intrinsic_spin_population": 0.8, "dipole_moment_D": 1.36, "highest_filled_level_eV": -6.5, "orbital_gap_eV": 3.04, "zero_point_energy_kJ_per_mol": 38.0, "entropy_at_298_K_J_per_mol_K": 295, "strongest_harmonic_infrared_bands_[cm⁻¹,km/mol]": [[248, 16], [604, 27], [825, 85], [2046, 76], [2099, 112]], "atoms_Å": "Ge 0.000 0.000 0.000; H 1.130 -0.843 -0.618; H 0.427 1.471 0.152; I -0.443 -0.902 2.300"}}, {"species": "H", "name": "hydrogen atom", "formula": "H", "smiles": "[H]", "spin": "doublet", "⟨S²⟩_in_ωB97M-V": 0.75}], "run_times": ["search over shapes, conformers and spins, with the learned potential OrbMol-v2, 2 runs (4 to 5 atoms): 14 to 18 s each on 4 vCPUs (AMD EPYC).", "PBE0-D3(BJ) relaxations and vibrations, in our DFT code, 3 runs (1 to 5 atoms): 4 to 189 s each on 4 vCPUs (AMD EPYC, Intel Xeon).", "single points in four functionals, with PBE0's charges and bond orders, in our DFT code, 3 runs (1 to 5 atoms): 7 to 60 s each on 4 vCPUs (AMD EPYC, Intel Xeon).", "PBE0 single points without and with spin–orbit coupling, in our DFT code, 3 runs (1 to 5 atoms): 3 to 20 s each on 4 vCPUs (AMD EPYC).", "CCSD(T) in a triple-zeta basis, and MP2 in a quadruple-zeta one, in our DFT code, 2 runs (4 to 5 atoms): 15 to 33 s each on 8 vCPUs (AMD EPYC).", "CCSD(T) in a triple-zeta basis, and MP2 in a quadruple-zeta one, in our DFT code (1 atoms): 2 s on 4 vCPUs (AMD EPYC).", "PBE0-D3(BJ) single points of the two unrelaxed fragments, in our DFT code (4 atoms): 6 s on 4 vCPUs (AMD EPYC)."]}